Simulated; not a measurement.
{"formula": "MoAlSi", "space_group": "Fdd2", "property": "orbital make-up of the electronic states", "method": {"name": "r²SCAN, with Löwdin's projections of the states", "program": "our DFT code", "known_error": "In our tests on 61 crystals, our DFT code and VASP agreed within 0.05 eV on a centre and 1 point on a share nine times in ten, but another choice of orbitals often changes a share by 10 to 60% of itself, and typically moves a centre by 0.1 eV, or by 0.3 for an early metal's d and 0.7 for a metal's p."}, "notes": ["Our DFT code projects the states on free atoms' orbitals, made orthogonal by Löwdin's method, and our own script averages over energy, so counts and shares are approximate.", "A shell's centre is the mean energy of the middle 80% of its filled states, over all its element's atoms, and its marks are the means around their 10% and 90% points. Its count includes its share of the bonds, so a formally empty shell has one too.", "Energies are from the Fermi level, and states are counted down to −17 eV. A shell may have gaps between its marks, so its centre is a mean and needn't be a level. Weight in a distant band can pull a mark far out, and the centre too.", "Densities of states are of both spins, and are converged to about 5%, except beside narrow peaks and in dips. Those at the Fermi level are averaged over about 0.1 eV, so beside a steep edge they take in its tail.", "The rest of the states lies in shells that aren't named, such as most elements' outer s, or in no orbital, as between the atoms. Most metals' empty p shells aren't projected on, so their neighbours' counts and shares take in part of that weight."], "caution": "The crystal's structure or ground state is in some doubt; see the notes after the results.", "values": {"filled_shells": {"Mo 4d": {"electrons_per_atom": 5.6, "centre_eV": -2.52, "lower_mark_eV": -5.9, "upper_mark_eV": -0.7}, "Al 3p": {"electrons_per_atom": 2.1, "centre_eV": -4.31, "lower_mark_eV": -9.9, "upper_mark_eV": -1.3}, "Si 3p": {"electrons_per_atom": 2.7, "centre_eV": -4.02, "lower_mark_eV": -7.7, "upper_mark_eV": -1.5}}, "states_at_the_fermi_level_per_eV_per_atom": 0.54, "mean_states_per_eV_per_atom_in_ranges_from_the_fermi_level": {"−1.5 to 0 eV": 0.44, "−0.3 to 0 eV": 0.5, "0 to 0.3 eV": 0.63, "0 to 1.5 eV": 0.23}, "shares_at_the_fermi_level_percent": {"Mo 4d": 81, "Al 3p": 8, "Si 3p": 6, "the rest": 5}, "states_at_the_fermi_level_per_eV_per_atom_of_its_element": {"Mo 4d": 1.3, "Al 3p": 0.12, "Si 3p": 0.099}}, "structure": {"cell": {"a": 4.744, "b": 8.73, "c": 8.219}, "sites": [["Mo", "8a", 0, 0, 0], ["Al", "8a", 0, 0, 0.3395], ["Si", "8a", 0, 0, 0.6645]], "relaxed_in": "r²SCAN", "starting_structure": "a calculated one from the Alexandria database"}, "ground_state": {"method": "r²SCAN", "program": "our DFT code", "energy_above_hull_meV_per_atom": 29, "magnetic_order": "none"}, "notes_on_the_results": {"notes": ["Within 1.5 eV of the Fermi level the density of states, per eV and atom and averaged over about 0.1 eV, is highest (0.92) at the lower end of that range. Unaveraged, it is under 0.002, as in a gap or a very light band, from about +0.78 to +1.33 eV.", "The remaining notes are on the crystal's structure and ground state.", "Another structure of this formula, one from the Materials Project in space group P3_212, lies 12 meV per atom below the crystal."]}, "run_times": {"this_property": ["Our DFT code, r²SCAN single point with density of states (6 atoms, 10×10×10 k-mesh, 18×18×18 k-mesh for the density of states): 18 s on 16 vCPUs (AMD EPYC)."]}}